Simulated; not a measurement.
{"formula": "Ba2Ta2O7", "space_group": "Cmcm", "property": "Raman spectrum", "method": {"name": "harmonic modes at Γ, from force constants, Born charges and Raman tensors by perturbation theory in r²SCAN, with Placzek's formula for a powder's areas at 532 nm and 300 K, off resonance", "program": "Our DFT code, with our own scripts for the modes, their symmetries and their areas", "known_error": "In our tests on 40 insulators, half of 110 measured Raman lines were met within 1.4%, and nine in ten within 7%; the line of largest area was the one that is measured strongest in 8 of 10 crystals (whose spectra we took from memory), and no efficiency was set against a measured one."}, "notes": ["Strongest means of largest area. Widths aren't calculated, and a narrow line may stand taller.", "Only a few kinds of bond are examined in naming a mode's motion, so it may also stretch others.", "The values leave out spin–orbit coupling.", "The remaining notes are on the crystal's structure and ground state.", "In a wide-gap oxide of Ti, V, Nb, Ta, Mo or W, the gap in r²SCAN is typically 0 to 15% below the measured edge of absorption, by our tests."], "caution": "Some of these results are doubtful; see the notes after them.", "structure": {"cell": {"a": 4.042, "b": 27.365, "c": 5.882}, "sites": [["Ba", "4c", 0, 0.2962, 0.25], ["Ba", "4c", 0, 0.5528, 0.25], ["Ta", "4c", 0, 0.1614, 0.25], ["Ta", "4c", 0, 0.9436, 0.25], ["O", "4a", 0, 0, 0], ["O", "4c", 0, 0.45, 0.25], ["O", "4c", 0, 0.6518, 0.25], ["O", "8f", 0, 0.1012, 0.5022], ["O", "8f", 0, 0.2071, 0.022]], "relaxed_in": "r²SCAN", "starting_structure": "a calculated one from the Materials Project"}, "values": {"lines_allowed_by_symmetry": 30, "strongest_line_cm-1": 799, "strongest_line_percent_of_area": 24, "strongest_line_efficiency_1e-9_per_cm_per_sr": 330, "total_efficiency_1e-9_per_cm_per_sr": 1400, "lines": [{"frequency_cm-1": 50, "symmetry": "B3g", "area_percent_of_strongest": 8, "kinetic_energy_and_motion": "Ta 57%, Ba 33%"}, {"frequency_cm-1": 52, "symmetry": "B1g", "area_percent_of_strongest": 47, "kinetic_energy_and_motion": "Ta 76%, Ba 20%"}, {"frequency_cm-1": 66, "symmetry": "Ag", "area_percent_of_strongest": 9, "kinetic_energy_and_motion": "Ba 82%, Ta 16%"}, {"frequency_cm-1": 70, "symmetry": "B1g", "area_percent_of_strongest": 6, "kinetic_energy_and_motion": "Ta 91%"}, {"frequency_cm-1": 74, "symmetry": "B3g", "area_percent_of_strongest": "<1", "kinetic_energy_and_motion": "Ba 66%, Ta 26%"}, {"frequency_cm-1": 110, "symmetry": "B1g", "area_percent_of_strongest": "<1", "kinetic_energy_and_motion": "Ba 91%"}, {"frequency_cm-1": 112, "symmetry": "B1g", "area_percent_of_strongest": 23, "kinetic_energy_and_motion": "Ba 72%, Ta 24%"}, {"frequency_cm-1": 113, "symmetry": "Ag", "area_percent_of_strongest": 11, "kinetic_energy_and_motion": "Ba 77%, Ta 19%"}, {"frequency_cm-1": 122, "symmetry": "Ag", "area_percent_of_strongest": 3, "kinetic_energy_and_motion": "Ta 72%"}, {"frequency_cm-1": 129, "symmetry": "B3g", "area_percent_of_strongest": "<1", "kinetic_energy_and_motion": "Ba 56%, Ta 22%, O 22%"}, {"frequency_cm-1": 173, "symmetry": "B3g", "area_percent_of_strongest": "<1", "kinetic_energy_and_motion": "Ta 36%, O 34%, Ba 30%"}, {"frequency_cm-1": 192, "symmetry": "Ag", "area_percent_of_strongest": 3, "kinetic_energy_and_motion": "Ta 59%, Ba 25%, O 15%"}, {"frequency_cm-1": 214, "symmetry": "B3g", "area_percent_of_strongest": 3, "kinetic_energy_and_motion": "O 84%"}, {"frequency_cm-1": 221, "symmetry": "B1g", "area_percent_of_strongest": 52, "kinetic_energy_and_motion": "O 95%"}, {"frequency_cm-1": 255, "symmetry": "B3g", "area_percent_of_strongest": "<1", "kinetic_energy_and_motion": "O 91%"}, {"frequency_cm-1": 293, "symmetry": "B2g", "area_percent_of_strongest": 20, "kinetic_energy_and_motion": "O 100%"}, {"frequency_cm-1": 297, "symmetry": "B3g", "area_percent_of_strongest": 11, "kinetic_energy_and_motion": "O 83%"}, {"frequency_cm-1": 326, "symmetry": "Ag", "area_percent_of_strongest": 22, "kinetic_energy_and_motion": "O 98%"}, {"frequency_cm-1": 336, "symmetry": "B1g", "area_percent_of_strongest": 8, "kinetic_energy_and_motion": "O 96%"}, {"frequency_cm-1": 359, "symmetry": "B3g", "area_percent_of_strongest": "<1", "kinetic_energy_and_motion": "O 80%, Ta 18%"}, {"frequency_cm-1": 359, "symmetry": "Ag", "area_percent_of_strongest": 12, "kinetic_energy_and_motion": "O 93%"}, {"frequency_cm-1": 367, "symmetry": "B2g", "area_percent_of_strongest": 18, "kinetic_energy_and_motion": "O 100%"}, {"frequency_cm-1": 424, "symmetry": "Ag", "area_percent_of_strongest": 6, "kinetic_energy_and_motion": "O 94%"}, {"frequency_cm-1": 438, "symmetry": "Ag", "area_percent_of_strongest": 2, "kinetic_energy_and_motion": "O 89%"}, {"frequency_cm-1": 465, "symmetry": "B1g", "area_percent_of_strongest": "<1", "kinetic_energy_and_motion": "O 100%; stretches Ta–O"}, {"frequency_cm-1": 500, "symmetry": "B1g", "area_percent_of_strongest": 7, "kinetic_energy_and_motion": "O 100%; stretches Ta–O"}, {"frequency_cm-1": 598, "symmetry": "B3g", "area_percent_of_strongest": 18, "kinetic_energy_and_motion": "O 96%; stretches Ta–O"}, {"frequency_cm-1": 726, "symmetry": "B3g", "area_percent_of_strongest": "<1", "kinetic_energy_and_motion": "O 92%; stretches Ta–O"}, {"frequency_cm-1": 799, "symmetry": "Ag", "area_percent_of_strongest": 100, "kinetic_energy_and_motion": "O 95%; stretches Ta–O"}, {"frequency_cm-1": 866, "symmetry": "Ag", "area_percent_of_strongest": 26, "kinetic_energy_and_motion": "O 96%; stretches Ta–O"}], "optical_modes_by_where_symmetry_allows_them": {"Raman": "10Ag + 8B1g + 2B2g + 10B3g", "infrared": "11B1u + 11B2u + 8B3u", "neither Raman nor infrared": "3Au"}, "mean_electronic_permittivity": 4.32}, "ground_state": {"method": "r²SCAN", "program": "our DFT code", "energy_above_hull_meV_per_atom": 14, "magnetic_order": "none"}, "notes_on_the_results": {"notes": ["In the vibration at 799 cm⁻¹, with the largest move of an atom taken as 0.1 Å, the first-order changes of length include −0.01 to +0.10 Å for Ta–O (1.83 to 2.13 Å long, and changing most at 1.90) and −0.02 to +0.01 Å for Ba–O (2.58 to 2.94 Å long, and changing most at 2.58).", "For the three strongest lines, the sites with at least 15% of the kinetic energy are: O4 (85%) in the Ag line at 799 cm⁻¹; O4 (63%) and O3 (15%) in the B1g line at 221 cm⁻¹; Ta1 (71%) in the B1g line at 52 cm⁻¹. An element's sites are numbered in the structure's order.", "The polar mode at 20 cm⁻¹ is so soft that a small error in the forces would move it far.", "A separate calculation of its harmonic spectrum, by frozen waves, found no imaginary mode at its own wavevectors.", "The remaining notes are on the crystal's structure and ground state.", "Only estimates put some other structures of this formula higher, so one may still be lower. They rest partly on a stored DFT result in VASP's r²SCAN, shifted by a fit to the scale of our DFT code's r²SCAN, and partly on a structure that a learned potential relaxed, and DFT didn't."]}, "run_times": {"this_property": ["Our DFT code, r²SCAN DFPT Γ-point phonons, permittivity and Born charges with their ground state (22 atoms, 40 k-points, further k-points of its own for the field's response): 59 s on 16 vCPUs (AMD EPYC).", "Our DFT code, r²SCAN DFPT Γ-point phonons with their ground state (22 atoms, 120 k-points): 66 s on 16 vCPUs (AMD EPYC).", "Our DFT code, r²SCAN DFPT Raman tensors and χ⁽²⁾ with their ground state (22 atoms, 15 k-points, 144-point k-mesh for the density and further k-points of its own for the field's response): 2.3 min on 16 vCPUs (AMD EPYC).", "Together these used 70 vCPU-minutes."]}}